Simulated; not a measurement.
{"formula": "Li2NpMo2O10", "space_group": "P-1", "property": "magnetic ground state among collinear orders", "method": {"name": "r²SCAN+U (U = 1 eV on Np and 2.7 eV on Mo)", "program": "dft", "known_error": "Our tests don't give its error for the magnetic order of a compound of Np or Pu, and it can choose the wrong order, or give one to a crystal that really has none."}, "notes": ["The moments are spins alone, and a site's is that within a sphere whose radius is about 0.4 of its atom's shortest bond.", "A label such as O5 counts that element's sites, in the structure's order.", "The values with spin–orbit coupling rest on a further run, with no atom moved and the spins started along c. All the others leave it out. A small change in an actinide's spin doesn't show that the coupling matters little.", "The moments on neptunium are the spins alone, without the orbital moment, which opposes the spin and is usually as large or larger. The real moments on neptunium, and their order, may be quite different, or they may vanish.", "With spin–orbit coupling a gap in r²SCAN+U is usually too narrow, so it needn't be nearer the real one than the gap without."], "caution": "Some of these results are doubtful; see the notes after them.", "values": {"magnetic_order": "ferromagnetic", "kind_of_order_is_decided_in_this_method": false, "net_moment_μB_per_formula_unit": 1.0, "magnetisation_T": 0.052, "site_moments_μB": {"Np": 0.81, "O5": -0.04}, "with_spin_orbit": {"sizes_of_spin_moments_μB": {"Np": 0.74}, "net_spin_moment_μB_per_formula_unit": 0.93}, "without_it_on_the_same_k_points": {"sizes_of_spin_moments_μB": {"Np": 0.81}, "net_spin_moment_μB_per_formula_unit": 1.0}, "list_of_orders": [{"order": "spins opposed in all of the Np–Np pairs at 5.37 Å, all at 5.77 Å and none at 8.24 Å", "energy_meV_per_magnetic_atom": -0.2}, {"order": "spins opposed in all of the Np–Np pairs at 5.37 Å, all at 5.77 Å and all at 8.24 Å", "energy_meV_per_magnetic_atom": -0.2}, {"order": "spins opposed in none of the Np–Np pairs at 5.37 Å, all at 5.77 Å and none at 8.24 Å", "energy_meV_per_magnetic_atom": -0.2}, {"order": "spins opposed in none of the Np–Np pairs at 5.37 Å, all at 5.77 Å and all at 8.24 Å", "energy_meV_per_magnetic_atom": -0.2}, {"order": "parallel spins", "energy_meV_per_magnetic_atom": 0}]}, "structure": {"cell": {"a": 5.374, "b": 5.769, "c": 8.237, "alpha": 107.82, "beta": 100.82, "gamma": 104.45}, "sites": [["Li", "2i", 0.4748, 0.2148, 0.4281], ["Np", "1a", 0, 0, 0], ["Mo", "2i", 0.0819, 0.3459, 0.696], ["O", "2i", 0.0193, 0.6245, 0.8237], ["O", "2i", 0.2116, 0.207, 0.8462], ["O", "2i", 0.2209, 0.8754, 0.4558], ["O", "2i", 0.3066, 0.4359, 0.5807], ["O", "2i", 0.3067, 0.0555, 0.1561]], "relaxed_in": "r²SCAN+U (U = 1 eV on Np and 2.7 eV on Mo)", "starting_structure": "a guess, made by putting other elements into another crystal's structure, and relaxing or resizing it with learned potentials"}, "ground_state": {"method": "r²SCAN+U", "program": "dft", "energy_above_hull_meV_per_atom": 0}, "notes_on_the_results": {"notes": ["By their coarse meshes of k-points, the list's energies can be several meV off.", "The lowest orders that were compared lie within 1 meV per magnetic atom of each other, so in this method the crystal would order only below about 10 K, if at all, unless other pairs of spins couple more strongly.", "The magnetic order is undecided, since the lowest states are too close to rank with confidence. One of them has opposed spins and no net moment, and the values are for another.", "This is the lowest state found from nine collinear starts. The list's distances and energies, per Np, are from rougher runs with fewer k-points, on the structure relaxed from parallel spins. With the full k-points, and relaxed only where that promised a gain, the best other state lies within 0.1 meV per Np of it. The gap depends on the order: in r²SCAN+U and on the same k-points, another state, with opposed spins and no net moment, has a gap that is 0.09 eV wider. The list leaves out further states, from −0.2 up.", "The electrons with a U may settle in several states, and this is the lowest that a search found in this cell."]}}